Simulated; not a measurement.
{"formula": "LaPO4", "space_group": "P6_222", "property": "lattice thermal conductivity", "of": {"temperature_K": 300}, "method": {"name": "the phonons' Boltzmann equation with three-phonon, four-phonon and isotope scattering, and wave-like tunnelling between branches, on forces from r²SCAN", "program": "The DFT code, phono3py 4.13 and FourPhonon 1.3, with our own scripts for the force constants", "known_error": "In our test of r²SCAN near 300 K on 44 crystals that are bonded in three dimensions, it lay typically 13% above single crystals' measured values and 50% above polycrystals', and one in ten was off by a factor of 2."}, "notes": ["The crystal is taken as perfectly ordered, and any mixing of its elements on one kind of site, as in a solid solution, would usually lower the conductivity, and greatly if their masses differ widely.", "The conductivity is a mean over directions, for the perfect lattice as it is at 0 K, whether or not that survives to this temperature.", "The force constants were fitted to the forces in 78 randomly displaced supercells, with Born charges found by perturbation theory with r²SCAN.", "The strongest bonds set the cubic forces' share, which says little of a loosely held atom.", "The carriers' medians are weighted by the heat that each mode carries, and that of the free path needn't be the product of the other two. These medians follow whichever modes still carry the heat, so more scattering can raise them.", "Branches are counted from the lowest at each wavevector.", "The phonons' mesh has 441 wavevectors, and a listed mode's share of the heat is that of all its equivalent wavevectors together. The modes nearest Γ also stand for the longer waves that the mesh misses, so their shares, and those of the lowest frequencies, depend on the mesh.", "Tunnelling between branches is in the conductivity, and is left out of the shares of the heat and of the medians.", "The grains' walls are taken to scatter every phonon. The values by axis within one grain have the bulk crystal's tunnelling.", "Wavevectors q are in the reciprocal axes of the conventional cell.", "The remaining notes are on the crystal's structure and ground state.", "A real form can lie above another if it is made at high pressure or temperature. DFT can also misrank two forms, as r²SCAN puts rutile above anatase, and hcp Co above bcc.", "The gap in r²SCAN is typically 20 to 30% too narrow, by our tests."], "caution": "Some of these results are doubtful; see the notes after them.", "values": {"conductivity_W_per_m_K": 4.3, "conductivity_by_axis_W_per_m_K": {"a": 3.5, "b": 3.5, "c": 6.0}, "isotopically_pure_conductivity_W_per_m_K": 4.3, "conductivity_in_100_nm_grains_W_per_m_K": 3.1, "conductivity_by_axis_within_one_100_nm_grain_W_per_m_K": {"a": 2.5, "b": 2.5, "c": 4.2}, "frequency_below_which_heat_is_carried_in_100_nm_grains_cm-1": {"50%": 63, "90%": 194}, "percent_of_heat_by_the_lowest_three_branches_in_100_nm_grains": 57, "lattice_thermal_diffusivity_mm2_per_s": 2.5, "isochoric_heat_capacity_MJ_per_m3_K": 1.74, "heat_carriers": {"median_free_path_nm": 29, "median_speed_km_per_s": 2.8, "median_lifetime_ps": 8.9, "percent_of_heat_capacity_that_carries_half_the_heat": 1.5}, "frequency_below_which_heat_is_carried_cm-1": {"50%": 53, "90%": 157}, "percent_of_heat_by_frequency_cm-1": {"0 to 50": 45, "50 to 100": 36, "100 to 150": 9, "150 to 200": 4, "200 to 250": 1, "250 to 300": 1, "over 300": 5}, "percent_of_heat_by_branch": {"1": 26, "2": 30, "3": 8, "4": 15, "5": 2, "6": 1, "7 to 54": 18}, "modes_that_carry_the_most_heat": [{"branch": 2, "at": "q = (1/7, 0, 0)", "equivalent_wavevectors": 6, "frequency_cm-1": 22, "speed_km_per_s": 2.8, "lifetime_ps": 94, "percent_of_heat": 6.9}, {"branch": 4, "at": "q = (1/7, 0, 1/9)", "equivalent_wavevectors": 12, "frequency_cm-1": 57, "speed_km_per_s": 5.7, "lifetime_ps": 9.1, "percent_of_heat": 4.6}, {"branch": 4, "at": "q = (1/7, 0, 0)", "equivalent_wavevectors": 6, "frequency_cm-1": 46, "speed_km_per_s": 5.7, "lifetime_ps": 12, "percent_of_heat": 3.8}, {"branch": 2, "at": "q = (1/7, 0, 1/9)", "equivalent_wavevectors": 12, "frequency_cm-1": 37, "speed_km_per_s": 3.8, "lifetime_ps": 16, "percent_of_heat": 3.4}, {"branch": 1, "at": "q = (0, 0, 1/9)", "equivalent_wavevectors": 2, "frequency_cm-1": 17, "speed_km_per_s": 2.9, "lifetime_ps": 170, "percent_of_heat": 3.3}, {"branch": 2, "at": "q = (0, 0, 1/9)", "equivalent_wavevectors": 2, "frequency_cm-1": 17, "speed_km_per_s": 2.9, "lifetime_ps": 160, "percent_of_heat": 3.3}, {"branch": 1, "at": "q = (2/7, 1/7, 1/9)", "equivalent_wavevectors": 24, "frequency_cm-1": 46, "speed_km_per_s": 3.8, "lifetime_ps": 9.1, "percent_of_heat": 2.8}, {"branch": 1, "at": "q = (2/7, 1/7, 0)", "equivalent_wavevectors": 12, "frequency_cm-1": 44, "speed_km_per_s": 4.7, "lifetime_ps": 8.5, "percent_of_heat": 2.0}], "heat_capacity_weighted_anharmonic_linewidth_percent_of_frequency": 1.7, "cubic_forces_at_classical_thermal_displacements_percent_of_harmonic": 13, "four_phonon_percent_of_heat_carrying_phonons_scattering": 10, "tunnelling_percent_of_conductivity": 6}, "measured": ["Measured on LaPO4 (P21/c): thermal conductivity 3.61 W/(m K) (polycrystal, 298 K, from thermal diffusivity)."], "structure": {"cell": {"a": 7.239, "c": 6.464}, "sites": [["La", "3c", 0.5, 0, 0], ["P", "3d", 0.5, 0, 0.5], ["O", "12k", 0.136, 0.4477, 0.3121]], "relaxed_in": "r²SCAN", "starting_structure": "a calculated one from the Materials Project"}, "ground_state": {"method": "r²SCAN", "program": "dft", "energy_above_hull_meV_per_atom": 36, "magnetic_order": "none"}, "notes_on_the_results": {"notes": ["The conductivity would be 11% higher without four-phonon scattering, and unchanged in the relaxation-time approximation.", "Our own correction for the longest sound waves, which phono3py's mesh samples poorly, gives 11% of the conductivity.", "Tunnelling isn't calculated again for the mean values without four-phonon scattering, with one isotope of each element and in grains, but is held at 0.26 W/(m K).", "By the fitted force constants, the lowest optical mode at Γ is 32 cm⁻¹, moving the atoms mostly perpendicular to c, with 41% of its kinetic energy on La, 39% on O and 20% on P; and the lowest mode of the waves that double the cell, at M, is 22 cm⁻¹, moving the atoms mostly perpendicular to c, with 55% of its kinetic energy on La, 30% on O and 15% on P. Under 40 cm⁻¹ the fit can be off by tens of cm⁻¹, and can hide a weak instability.", "A separate calculation of its harmonic spectrum, by frozen waves, found no imaginary mode at its own wavevectors.", "The remaining notes are on the crystal's structure and ground state.", "The crystal lies 36 meV per atom above another structure of this formula, a measured one (COD 9001647) in space group P2_1/c."]}, "run_times": {"this_property": ["Drawing of randomly displaced supercells: 2 s on 4 vCPUs (AMD EPYC).", "r²SCAN single point, 64 runs: from 9 s (90 atoms, 2 k-points) to 30 s (90 atoms, 4 k-points) on 16 vCPUs, summing to 16 min.", "r²SCAN single point, 18 runs: from 16 s (54 atoms, 2 k-points) to 24 s (54 atoms, 4 k-points) on 4 vCPUs (AMD EPYC), summing to 6.2 min.", "r²SCAN DFPT permittivity and Born charges with their ground state (18 atoms, 4×4×4 k-mesh, further k-points of its own for the field's response): 13 s on 16 vCPUs (AMD EPYC).", "phono3py and FourPhonon, phonon Boltzmann transport with three-phonon scattering and randomly sampled four-phonon processes, after a fit of force constants to given forces (18 atoms, 441 three-phonon q-points): 2.8 min on 16 vCPUs (AMD EPYC).", "Together these used 5.4 vCPU-hours."]}}